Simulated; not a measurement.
{"formula": "HfOS", "space_group": "P2_13", "property": "point defect", "of": {"defect": "Dy on Hf's site"}, "method": {"name": "r²SCAN supercell at one k-point, searched from several starting structures in PBEsol, corrected for its size, and set against HSE06's band edges, with the 4f electrons of Dy held in the core, as many as Dy³⁺ has", "program": "VASP 6.6.1, with our DFT code for the band edges and the permittivity, and pydefect 0.10.1 for the correction", "known_error": "This sort of defect wasn't checked systematically, but donors' levels deeper than 0.1 eV were 0.4 eV from measured ones on average, and anion vacancies' 0.6 eV; any level at which the 4f shell of Dy gains or loses an electron is missing, and so is any charge that needs one, and localised holes were up to 0.8 eV too deep; formation energies were 0.5 eV off for Schottky and Frenkel pairs, nearly all in halides, and a like calculation of neutral oxygen vacancies was 0.8 eV off."}, "notes": ["Charges from +1 to −1 were calculated, in a supercell of 48 atoms whose images lie 9.8 Å apart. There, at one mean-value k-point, away from Γ, VASP relaxed six defect structures with PBEsol, and then, with r²SCAN, the best at each charge that the defect held. A relaxation stops, often at its first step in the second functional, once it is predicted to gain under 4 meV more in the first or 8 meV in the second, and that gain is counted. One that runs out of steps may have up to 50 meV left. The size correction (after Kumagai and Oba) uses a static permittivity of 15.4.", "The 4f electrons of Dy are held in the core, so any band edge, level or trapping that they would bring is left out.", "The remaining notes are on the crystal's structure and ground state.", "The gap in r²SCAN is typically 20 to 30% too narrow, by our tests.", "With spin–orbit coupling a gap in r²SCAN is usually too narrow, so it needn't be nearer the real one than the gap without."], "caution": "Some of these results are doubtful; see the notes after them.", "structure": {"cell": {"a": 5.681}, "sites": [["Hf", "4a", 0.32, 0.32, 0.32], ["O", "4a", 0.9048, 0.9048, 0.9048], ["S", "4a", 0.5812, 0.5812, 0.5812]], "relaxed_in": "r²SCAN", "starting_structure": "a calculated one from the Materials Project"}, "values": {"host_band_gap_eV": 4.01, "stable_charges": [0, -1], "further_charges_may_be_stable": true, "transition_levels": [{"charges": "0/-1", "above_valence_band_eV": 0.29, "below_conduction_band_eV": 3.72}], "formation_energy_with_fermi_level_at_valence_band_top_eV": {"0": 1.98, "-1": 2.27}, "formation_energy_with_fermi_level_in_mid_gap_eV": 0.26, "growth_for_these_energies": {"favours_the_defect": "most", "chemical_potentials_from_elements_at_0_K_eV": {"Dy": -5.95, "Hf": -5.34}, "in_equilibrium_with": ["solid HfO₂ from the Materials Project", "solid Dy₆S₁₁ (structure by analogy)", "solid HfS₃ from the Materials Project"]}, "unpaired_electrons_outside_4f_shells": {"0": 1, "-1": 0}}, "ground_state": {"method": "r²SCAN", "program": "our DFT code", "energy_above_hull_meV_per_atom": 0, "magnetic_order": "none"}, "notes_on_the_results": {"notes": ["Aligned by the mean electrostatic potential, HSE06's valence-band top lies 0.40 eV below r²SCAN's, and its conduction-band bottom 0.33 eV above r²SCAN's, whose gap is 3.28 eV with the supercell's settings. These values leave out spin–orbit coupling, which narrows the ground state's gap by 0.11 eV. Unless it is said below, a deep level stays put while those edges move, so its depth changes by that edge's shift.", "At the level (0/−1) the hole is localised on a single S (one with 4 Hf neighbours), though it is at the point of spreading. Its energy is taken from the orbital that it empties, in the distorted cell with that orbital filled, since r²SCAN would spread it out, and moves with the valence-band top from r²SCAN to HSE06. In our tests holes that spread this far over their neighbours came out 0.2 to 0.3 eV too deep in a cell of the usual size. So this acceptor may really be shallow. It isn't known whether the defect can turn positive, since no starting structure put a second hole into the first one's distortion.", "At a charge of −1, it has 3 O at 2.21 Å and 4 S at 2.68 to 2.79 Å, where Hf had 3 O at 2.08 Å and 4 S at 2.57 to 2.71 Å. At a charge of 0 the defect has the localised hole. 44% of its orbital is on one S, with 15% on one O nearby. The S's 4 bonds to Hf, of 2.58 to 2.74 Å, lengthen by between 0.05 and 0.15 Å. Farther out, one O at 2.86 Å moves most, by 0.26 Å inwards.", "The following capture's numbers are only for information, and aren't settled, since the carrier is loosely trapped, and in GaN such a one's emission came out 0.8 eV too low. At a charge of 0 the defect can capture an electron from the conduction-band bottom, which frees 3.72 eV. The atoms then move, by 3.5 amu^½ Å in mass-weighted distance, and give 0.89 eV to phonons, so the emission peaks at 2.83 eV. Of that relaxation, 0.20 eV is the correction for the cell's size, mostly for the ions' polarisation beyond it. The motion and its forces are only those within the cell. By the forces that set off that motion, the phonons' mean energy is 42 meV, and so the Huang–Rhys factor is 21. That makes the band 0.45 eV wide at half its height in the cold, and 0.56 eV at 300 K. The two states' parabolas cross 2.2 eV up, which is the classical barrier to capture without light. Any error in HSE06's gap passes into these energies.", "O₂ is taken as no richer than at 1000 K and 1 bar, and all else is at 0 K. With the Fermi level less than 1.75 eV below the conduction-band bottom its energy is below zero, so it would form until it had pushed the Fermi level back.", "Only the nearest neighbours are listed, so longer bonds may be left out. HSE06 often makes so wide a gap too narrow, by a few tenths of an eV or, in the widest, by over 2 eV, so levels may lie further from one edge or both than is given, and one just inside the true gap may be missed. The edges' error also passes into the formation energies of charged states, and of those with a shallow or localised carrier.", "The remaining notes are on the crystal's structure and ground state.", "Learned potentials relaxed some other structures of this formula and put them higher, and DFT didn't calculate them, so one may still be lower."]}, "run_times": {"this_property": ["Our DFT code, r²SCAN single point (12 atoms, 54 k-points): 14 s on 4 vCPUs (Intel Xeon).", "Our DFT code, HSE06 single point with band energies (12 atoms, 32 k-points, bands at 2 k-points): 25 s on 16 vCPUs (AMD EPYC).", "Our DFT code, r²SCAN single point with band energies (12 atoms, 5×5×5 k-mesh, bands at 4 k-points): 9 s on 4 vCPUs (AMD EPYC).", "Our DFT code, r²SCAN DFPT Γ-point phonons, permittivity and Born charges with their ground state (12 atoms, 54 k-points, further k-points of its own for the field's response): 19 s on 16 vCPUs (AMD EPYC).", "pydefect, finite-size charge corrections, 12 runs: 2 to 4 s each on 4 vCPUs, summing to 35 s.", "Its runs, timed or not, include those on the perfect crystal, and any on an element, but not those behind its hull of competing phases."]}}